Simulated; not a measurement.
{"formula": "Mo3S4", "space_group": "R-3", "property": "plasma frequency and Fermi velocity", "method": {"name": "r²SCAN", "program": "The DFT code and BoltzTraP2 26.3.1", "known_error": "In our tests on 28 metals, its plasma frequencies missed the measured ones by 13% in the median and were mostly too high, most of all in the magnets Fe and FeSn, at 1.7 and 2.6 times the measured."}, "notes": ["BoltzTraP2 interpolated the bands from 1136 irreducible k-points. The sums over the Fermi surface are at 300 K, without spin–orbit coupling. The plasma frequency is Drude's, unscreened. All electrons are taken to have one mean free path λ, which isn't calculated. Correlations that make electrons heavier are left out."], "caution": "The crystal's structure or ground state is in some doubt; see the notes after the results.", "values": {"plasma_frequency_eV": 1.67, "rms_fermi_velocity_1e5_m_per_s": 1.88, "resistivity_times_mean_free_path_1e-16_ohm_m2": 36.9, "lowest_plasma_frequency_eV": 1.63, "highest_plasma_frequency_eV": 1.69, "resistivity_times_mean_free_path_along_best_axis_1e-16_ohm_m2": 33.5, "resistivity_times_mean_free_path_along_worst_axis_1e-16_ohm_m2": 38.8}, "structure": {"cell": {"a": 9.243, "c": 10.956}, "sites": [["Mo", "18f", 0.0137, 0.1743, 0.3897], ["S", "6c", 0, 0, 0.2206], ["S", "18f", 0.019, 0.3785, 0.2476]], "relaxed_in": "r²SCAN", "starting_structure": "a measured one from the Crystallography Open Database"}, "ground_state": {"method": "r²SCAN", "program": "dft", "energy_above_hull_meV_per_atom": 51, "magnetic_order": "none"}, "notes_on_the_results": {"notes": ["The plasma frequency is 1.69 eV in the ab plane and 1.63 along c, with a root mean square of 1.67.", "The resistivity times λ is 38.8 × 10⁻¹⁶ Ω m² in the ab plane and 33.5 along c, with a harmonic mean of 36.9.", "The remaining notes are on the crystal's structure and ground state.", "Only estimates put some other structures of this formula higher, so one may still be lower. They rest on stored DFT results in the DFT code's r²SCAN+rVV10, shifted by a fit to the scale of the DFT code's r²SCAN. Only the shift depends on structures that a learned potential relaxed."]}, "run_times": {"this_property": ["r²SCAN single point with band energies, 7 runs (14 atoms, 196 k-points): from 9 s (bands at 46 k-points) to 45 s (bands at 1,136 k-points) on 16 vCPUs (AMD EPYC), summing to 2.6 min.", "BoltzTraP2, band interpolation and Boltzmann transport, 4 runs (14 atoms, 5 bands): from 2 s (46 irreducible k-points) to 9 s (1,136 irreducible k-points) on 4 vCPUs (AMD EPYC), summing to 16 s.", "Together these used 43 vCPU-minutes."]}}